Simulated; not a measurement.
{"formula": "Th2CoB10", "space_group": "Pbam", "property": "orbital make-up of the electronic states", "method": {"name": "r²SCAN, with Löwdin's projections of the states", "program": "our DFT code", "known_error": "In our tests on 61 crystals, our DFT code and VASP agreed within 0.05 eV on a centre and 1 point on a share nine times in ten, but another choice of orbitals often changes a share by 10 to 60% of itself, and typically moves a centre by 0.1 eV, or by 0.3 for an early metal's d and 0.7 for a metal's p."}, "notes": ["Our DFT code projects the states on free atoms' orbitals, made orthogonal by Löwdin's method, and our own script averages over energy, so counts and shares are approximate.", "A shell's centre is the mean energy of the middle 80% of its filled states, over all its element's atoms, and its marks are the means around their 10% and 90% points. Its count includes its share of the bonds, so a formally empty shell has one too.", "Energies are from the Fermi level, and states are counted down to −12 eV, or −17 for Th 6d and B 2p. A shell may have gaps between its marks, so its centre is a mean and needn't be a level. Weight in a distant band can pull a mark far out, and the centre too.", "Densities of states are of both spins, and are converged to about 5%, except beside narrow peaks and in dips. Those at the Fermi level are averaged over about 0.1 eV, so beside a steep edge they take in its tail.", "The rest of the states lies in shells that aren't named, such as most elements' outer s, or in no orbital, as between the atoms. Most metals' empty p shells aren't projected on, so their neighbours' counts and shares take in part of that weight.", "The d shell of Th is wide enough to take in part of the neighbours' states, so its weight in the filled states and at the Fermi level can be too high.", "The f shell of Th is empty in the free atom, so its count is mixed in from other states, and its weight in the filled states and at the Fermi level depends much on the projection.", "These states are calculated without spin–orbit coupling, which would split Th 5f and Th 6d."], "structure": {"cell": {"a": 5.614, "b": 11.202, "c": 4.178}, "sites": [["Th", "4g", 0.1988, 0.3659, 0], ["Co", "2b", 0, 0, 0.5], ["B", "4h", 0.0344, 0.1871, 0.5], ["B", "4h", 0.1275, 0.54, 0.5], ["B", "4h", 0.1531, 0.6971, 0.5], ["B", "8i", 0.2001, 0.1131, 0.2003]], "relaxed_in": "r²SCAN", "starting_structure": "a measured one from the Crystallography Open Database"}, "values": {"filled_shells": {"Th 6d": {"electrons_per_atom": 2.2, "centre_eV": -4.54, "lower_mark_eV": -10.0, "upper_mark_eV": -0.8}, "Th 5f": {"electrons_per_atom": 0.7, "centre_eV": -2.54, "lower_mark_eV": -6.6, "upper_mark_eV": -0.3}, "Co 3d": {"electrons_per_atom": 7.8, "centre_eV": -2.51, "lower_mark_eV": -4.8, "upper_mark_eV": -1.0}, "B 2p": {"electrons_per_atom": 2.4, "centre_eV": -5.34, "lower_mark_eV": -11.0, "upper_mark_eV": -2.1}}, "states_at_the_fermi_level_per_eV_per_atom": 0.18, "mean_states_per_eV_per_atom_in_ranges_from_the_fermi_level": {"−1.5 to 0 eV": 0.18, "−0.3 to 0 eV": 0.17, "0 to 0.3 eV": 0.23, "0 to 1.5 eV": 0.29}, "shares_at_the_fermi_level_percent": {"B 2p": 33, "Co 3d": 23, "Th 5f": 21, "Th 6d": 19, "the rest": 4}, "states_at_the_fermi_level_per_eV_per_atom_of_its_element": {"Th 6d": 0.22, "Th 5f": 0.24, "Co 3d": 0.55, "B 2p": 0.079}}, "ground_state": {"method": "r²SCAN", "program": "our DFT code", "energy_above_hull_meV_per_atom": 0, "magnetic_order": "none"}, "notes_on_the_results": {"notes": ["Within 1.5 eV of the Fermi level the density of states, per eV and atom and averaged over about 0.1 eV, is highest (0.35) at +1.40 eV. Within 1.5 eV of the Fermi level it is lowest (0.14) at −1.35 eV."]}, "run_times": {"this_property": ["Our DFT code, r²SCAN single point with density of states (26 atoms, 252 k-points, 1,152-point k-mesh for the density of states): 53 s on 16 vCPUs (AMD EPYC)."]}}